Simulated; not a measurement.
{"formula": "NbMn4P2", "space_group": "P4_2/mnm", "property": "altermagnetism and spin splitting", "method": {"name": "r²SCAN", "program": "The DFT code and BoltzTraP2 26.3.1", "known_error": "Its classing of a given order agreed with a second analysis for all 137 antiferromagnets in our tests, and r²SCAN overstated the largest splitting by 40% in the one metal that we set against photoemission (Yang et al., arXiv:2405.12575)."}, "notes": ["The remaining notes are on the crystal's structure and ground state.", "r²SCAN can give a metal moments that are too large, or that the real one lacks, and can choose the wrong order."], "structure": {"cell": {"a": 6.813, "c": 3.746}, "sites": [["Nb", "2a", 0, 0, 0], ["Mn", "8i", 0.1546, 0.5919, 0], ["P", "4f", 0.2872, 0.2872, 0]], "relaxed_in": "r²SCAN", "starting_structure": "a calculated one, made by putting other elements into a structure from the Materials Project or the Crystallography Open Database and relaxing it with the learned potential PET-OMat"}, "values": {"is_altermagnet": true, "largest_spin_moment_within_a_sphere_μB": 2.11, "wave_type": "d", "mean_splitting_in_the_top_1_eV_of_filled_states_eV": 0.071, "mean_splitting_in_the_bottom_1_eV_of_empty_states_eV": 0.069, "largest_splitting_in_those_filled_states_eV": 0.466, "largest_spin_polarisation_of_a_current_percent": 47, "is_clearly_below_other_sorts_of_order": null, "best_other_order_less_best_altermagnet_meV_per_magnetic_atom": 5.1}, "ground_state": {"method": "r²SCAN", "program": "dft", "energy_above_hull_meV_per_atom": 127, "magnetic_order": "antiferromagnetic"}, "notes_on_the_results": {"notes": ["In the calculated order, spins are parallel out to 2.45 Å, and opposed in all of the Mn–Mn pairs at 2.55 Å. The real crystal's pattern can be another.", "It is an altermagnet, of d-wave type. No translation or inversion takes one spin's atoms to the other's, but a fourfold screw rotation does. So the two spins' bands are split, with a sign that changes across two surfaces through Γ. Of the orders that were searched, the best that isn't an altermagnet lies 5.1 meV per Mn higher. An order that alternates from cell to cell is no altermagnet. For each of the 5 distinct ways to double the cell, the one that is most like this order was also run, with no atom moved from this order's own relaxed structure. The lowest of those, which alternates across the (100) planes, lies 52 meV per Mn higher. The energy that is given for the best other order counts the lowest of the doubled cells too.", "The splittings leave out spin–orbit coupling, and are between each band and the same band of the other spin at its k-point. A mean splitting is over a mesh of 1,009 k-points that is skewed to keep off the planes where symmetry allows no splitting. The largest splitting found in the top 1 eV of the filled states is 0.47 eV, between −1.18 and −0.71 eV from the Fermi level, at a point near k = (0.25, 0.25, 0). Bands are paired in order of energy, which understates a splitting where they cross. By BoltzTraP2, at 300 K and with one relaxation time for both spins, a current is polarised by up to 47%, one way along [1 1 0] and the other way along [1 −1 0]. Here k is in the reciprocal axes of the conventional cell."]}, "run_times": {"this_property": ["r²SCAN single point with band energies (14 atoms, 504 k-points, bands at 504 k-points, spin-polarised): 43 s on 16 vCPUs (AMD EPYC).", "BoltzTraP2, band interpolation and Boltzmann transport for one spin (14 atoms, 9 bands, 205 irreducible k-points): 3 s on 16 vCPUs (AMD EPYC).", "r²SCAN single point, 6 runs (spin-polarised): from 13 s (14 atoms, 320 k-points) to 2.0 min (28 atoms, 160 k-points) on 16 vCPUs (AMD EPYC), summing to 4.6 min.", "Together these used 86 vCPU-minutes."]}}